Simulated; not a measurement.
{"formula": "Sc2MgAg", "space_group": "Fm-3m", "property": "plasma frequency and Fermi velocity", "method": {"name": "r²SCAN", "program": "The DFT code and BoltzTraP2 26.3.1", "known_error": "In our tests on 28 metals, its plasma frequencies missed the measured ones by 13% in the median and were mostly too high, most of all in the magnets Fe and FeSn, at 1.7 and 2.6 times the measured."}, "notes": ["BoltzTraP2 interpolated the bands from 220 irreducible k-points. The sums over the Fermi surface are at 300 K, without spin–orbit coupling. The plasma frequency is Drude's, unscreened. All electrons are taken to have one mean free path λ, which isn't calculated. Correlations that make electrons heavier are left out."], "caution": "The crystal's structure or ground state is in some doubt; see the notes after the results.", "values": {"plasma_frequency_eV": 4.27, "rms_fermi_velocity_1e5_m_per_s": 4.21, "resistivity_times_mean_free_path_1e-16_ohm_m2": 11.8}, "structure": {"cell": {"a": 6.984}, "sites": [["Sc", "8c", 0.25, 0.25, 0.25], ["Mg", "4a", 0, 0, 0], ["Ag", "4b", 0.5, 0.5, 0.5]], "relaxed_in": "r²SCAN", "starting_structure": "a calculated one from the Alexandria database"}, "ground_state": {"method": "r²SCAN", "program": "dft", "energy_above_hull_meV_per_atom": 45, "magnetic_order": "none"}, "notes_on_the_results": {"notes": ["On their own k-mesh, these sums have 0.84 states per eV and atom at the Fermi level.", "The remaining notes are on the crystal's structure and ground state.", "Another structure of this formula, one from Alexandria in space group P4/mmm, lies 34 meV per atom below the crystal."]}, "run_times": {"this_property": ["r²SCAN single point with band energies, 5 runs (4 atoms, 8×8×8 k-mesh): from 7 s (bands at 45 k-points) to 16 s (bands at 320 k-points) on 4 vCPUs (Intel Xeon), summing to 62 s.", "BoltzTraP2, band interpolation and Boltzmann transport, 3 runs (4 atoms, 5 bands): from 6 s (45 irreducible k-points) to 8 s (84 irreducible k-points) on 4 vCPUs (AMD EPYC), summing to 20 s.", "Together these used 5.5 vCPU-minutes."]}}